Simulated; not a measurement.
{"formula": "La3PdGa5O14", "space_group": "P321", "property": "refractive index and optical absorption", "method": {"name": "r²SCAN by independent particles, moved to HSE06's gap, without excitons, local fields, phonons or spin–orbit coupling", "program": "dft", "known_error": "In our tests on 54 crystals with direct gaps over 1.2 eV, it missed the refractive index measured below the gap by 3% on average, while Abbe numbers were about a quarter too high, and absorption near the edge was often only half the measured."}, "notes": ["r²SCAN misplaces the f levels of La, so the transitions from or to them are unreliable.", "If this gap lies between the filled and the empty d levels of Pd, excitations within that shell can absorb light far below it.", "The onsets share the error of HSE06's gap. We have no test on such crystals, and in our tests on nine compounds of Pd, Pt or Ir without moments, none an oxide, fluoride or chloride, HSE06 missed the measured gap by 0.3 eV on average, either way.", "Coordinates of k are in the reciprocal axes of the conventional cell.", "The remaining notes are on the crystal's structure and ground state.", "In our tests on compounds of Rh, Ir, Pd, Pt or Au with oxygen or a halogen, the gap in r²SCAN was typically 30 to 50% narrower than HSE06's, which may itself be too wide."], "values": {"refractive_index_at_long_wavelengths": 1.99, "electronic_permittivity": 3.96, "refractive_index_at_589_nm": 2.04, "refractive_index_at_589_nm_by_polarisation": {"across c": 2.02, "along c": 2.08}, "birefringence_at_long_wavelengths": 0.056, "birefringence_at_589_nm": 0.064, "abbe_number": 26, "onset_of_direct_absorption_at_1_per_μm_eV": 3.79, "onset_above_band_gap_eV": 0.18, "onset_of_direct_absorption_at_10_per_μm_eV": 4.54, "direct_absorption_at_589_nm_per_μm": 0, "efficiency_of_an_ideal_solar_cell_0.5_μm_thick_by_direct_absorption_percent": 0.3}, "structure": {"cell": {"a": 8.23, "c": 5.162}, "sites": [["La", "3e", 0.4221, 0, 0], ["Pd", "1a", 0, 0, 0], ["Ga", "2d", "1/3", "2/3", 0.4696], ["Ga", "3f", 0.7586, 0, 0.5], ["O", "2d", "1/3", "2/3", 0.8193], ["O", "6g", 0.0814, 0.2206, 0.7615], ["O", "6g", 0.1475, 0.6905, 0.305]], "relaxed_in": "r²SCAN", "starting_structure": "a guess, made by putting other elements into another crystal's structure, and relaxing or resizing it with learned potentials"}, "ground_state": {"method": "r²SCAN", "program": "dft", "energy_above_hull_meV_per_atom": 0, "magnetic_order": "none"}, "notes_on_the_results": {"notes": ["Every transition is moved up by 1.38 eV, which makes the least direct gap 3.76 eV, as in HSE06. The band gap in HSE06 is 3.61 eV, and without phonons nothing is absorbed between the two.", "The transition across r²SCAN's least direct gap, at a point near k = (0.35, 0.29, 0.41), is forbidden or nearly so: its Kane energy 2|p|²/m is under 0.01 eV. No transition at that point up to 3.0 eV higher has a mean Kane energy of 1 eV.", "The polarisations' onsets lie close together: their spread, from where one reaches 1 per μm to where all do, is 0.01 eV.", "Up to 11 eV, the mean ε₂, smoothed, has peaks of 0.65 at 4.1 eV, 3.7 at 5.6 eV, 3.2 at 7.6 eV and 4.0 at 9.1 eV."]}, "run_times": {"this_property": ["HSE06 single point with band energies (23 atoms, 36 k-points, bands at 7 k-points): 73 s on 16 vCPUs (AMD EPYC).", "r²SCAN single point with independent-particle optics, 2 runs (23 atoms, 72 k-points): 42 s (1 k-point for the optics, 74 empty bands) and 14 min (108 empty bands) on 4 vCPUs (AMD EPYC).", "Together these used 80 vCPU-minutes."]}}